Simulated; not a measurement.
{"formula": "C12H10CdCl2N2O6", "space_group": "P2_1/c", "property": "Bader charges", "method": {"name": "r²SCAN+rVV10, with Bader's analysis of the density", "program": "our DFT code", "known_error": "In our tests on over 100 crystals, our DFT code's and VASP's mean charges of an element differed by 0.01 e in the median, and by about 0.3 e at most, in perchlorates, where our DFT code's match a calculation with all the electrons."}, "notes": ["Sites are numbered by element in the order of the structure's list, and are given only where an element's atoms differ by 0.05 e or more.", "A Bader charge is not an oxidation state: in a salt it's usually smaller, and in an alloy it also counts how the atoms share the space.", "Our own script averages the atoms' charges, and gives any maximum of the density on a bond between two like atoms of a non-metal or metalloid to those atoms.", "The remaining notes are on the crystal's structure and ground state.", "The gap in r²SCAN+rVV10 is typically 20 to 30% too narrow, by our tests."], "structure": {"cell": {"a": 5.531, "b": 9.171, "c": 15.046, "beta": 104.8}, "sites": [["N", "4e", 0.1755, 0.1924, 0.1003], ["H", "4e", 0.0585, 0.6374, 0.3179], ["H", "4e", 0.2787, 0.6976, 0.6031], ["H", "4e", 0.4161, -0.0074, 0.771], ["H", "4e", 0.4246, 0.2343, 0.5272], ["H", "4e", 0.5054, 0.6138, 0.5793], ["Cd", "2a", 0, 0, 0], ["C", "4e", 0.0591, 0.1682, 0.8192], ["C", "4e", 0.085, 0.2122, 0.1735], ["C", "4e", 0.1684, 0.178, 0.7377], ["C", "4e", 0.3504, 0.2157, 0.5863], ["C", "4e", 0.3485, 0.0814, 0.7237], ["C", "4e", 0.4372, 0.1011, 0.6462], ["O", "4e", 0.1331, 0.7402, 0.683], ["O", "4e", 0.174, 0.086, 0.8852], ["O", "4e", 0.3356, 0.6506, 0.5524], ["Cl", "4e", 0.338, 0.0138, 0.3758]], "relaxed_in": "r²SCAN+rVV10", "starting_structure": "a measured one from the Crystallography Open Database"}, "values": {"mean_charges_e": {"N": -1.33, "H": 0.33, "Cd": 1.37, "C": 0.5, "O": -1.26, "Cl": -0.22}, "charges_of_unlike_sites_e": {"H1": 0.12, "H2": 0.64, "H3": 0.11, "H4": 0.14, "H5": 0.63, "C1": 1.74, "C2": 0.56, "C3": 0.0, "C4": 0.58, "C5": 0.03, "C6": 0.08}, "mean_basin_volumes_Å3": {"N": 14.8, "H": 4.1, "Cd": 15.0, "C": 9.1, "O": 17.1, "Cl": 29.3}}, "ground_state": {"method": "r²SCAN+rVV10", "program": "our DFT code", "energy_above_hull_meV_per_atom": 245, "magnetic_order": "none"}, "notes_on_the_results": {"notes": ["The basins leave out 4% of the cell, where the density is under 0.001 electrons per bohr³."]}, "run_times": {"this_property": ["Our DFT code, r²SCAN+rVV10 single point with Bader charges (66 atoms, 60 k-points): 51 s on 16 vCPUs (AMD EPYC)."]}}